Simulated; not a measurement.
{"film": "amorphous In–Zn oxide (In:Zn = 1:5)", "defect": "one added H", "method": "Plane-wave PAW DFT in VASP 6.6.1, with the potentials In_d, Ga_d_GW, Zn, O and H, at 450 eV, in a periodic amorphous cell of about 72 metal atoms, made self-consistent at the one k-point (¼, ¼, ¼). Each run begins with a rough one in PBEsol, which in a charged cell gives a BRMIX warning, as it starts from neutral atoms. Every run is a single point at a structure that r²SCAN relaxed in our DFT code, in a cell that a learned potential had quenched. A defect's structure is a minimum from a search about one site. It needn't be the lowest there, nor its charge the stable one. The cell has one defect for about 100 O, and a uniform background cancels any charge. Its O are matched to the perfect film's by the least movement, which also names any vacant site, and a distance from the defect is from the nearest of that site and its H. r²SCAN and LAK are meta-GGAs, and HSE06 is a screened hybrid. A quadrupole coupling, as NMR sees it, is C_Q = eQV_zz/h, where V_zz is the largest principal value in size of the electric field gradient at the nucleus, with the atoms at rest and no spin. η is that tensor's asymmetry, from 0 to 1, and near 1 the sign of C_Q means little. Q is 2.85783 for ²H, −25.58 for ¹⁷O, 772 for ¹¹⁵In, 107 for ⁷¹Ga and 122 for ⁶⁷Zn, in mb (Pyykkö, Mol. Phys. 116, 1328, 2018), the last good to 8%. The cores are frozen, so their polarisation is left out. The atoms described are any H, any hydroxyl's O, the nearest metal to any H on metal and, where electrons are trapped, the nearby metal or pair of metals whose spheres gain most s electrons in r²SCAN. Beside an H, those must also match the metals that hold the electrons in our DFT code. If that leaves no O or no metal, the most changed one is added, which is that within 4 Å whose 1s level the defect moves most, up or down. In, Ga and Zn count as bonded to O within 2.65, 2.35 and 2.5 Å, and to H within 2.45, 2.2 and 2.25, and H to O within 1.3.", "film's_making": "The film is modelled by 6 cubic, periodic and stoichiometric cells of 150 atoms, with no surface and no hydrogen of their own. A learned potential cooled each from a melt, at 30 K/ps from 1,900 to 700 K, at no pressure. Most compositions were cooled more slowly, but those like this one then tend to crystallise. 2 more of this film's cells were dropped for beginning to crystallise. r²SCAN relaxed the cells to zero pressure, though a cube keeps a shear stress of about 1 GPa, and aged them: it put a vacancy (neutral, and +2) or a proton at each O, or a hydride beside each metal atom, relaxed, undid that and relaxed again, and kept any form that was over 0.04 eV lower with no O–O or metal–metal bond. A wider search can still find lower ones. A sputtered or ALD film isn't made so, and its structure may differ.", "known_errors": "Against PySCF's r²SCAN with all electrons in 11 small molecules, the gradients at In, Ga and Zn were on average 10 to 12% too small with the usual potentials, and 2 to 4% with semicore ones, which free the next s and p shells. With either they were about 4% too small at O, and 3% too large at H. In four cells of amorphous InGaZnO₄, semicore potentials raised In's by 10%, Ga's by 9% and Zn's by 4%. No value here is corrected for that. In five defects' cells with the usual potentials, a cutoff of 600 eV or four k-points moved an element's in r²SCAN by under 1% on average. No larger cell was tried, and no second code has repeated a film.", "lab_check": "Against seven measured couplings of Zn, Ga and O in crystalline oxides and hydroxides, r²SCAN's median miss was 20%, which misses our bar of 15%, LAK's 20% and HSE06's 18%. r²SCAN's were 20 to 26% too small at three Ga, 43% at the one Zn, and up to 17% too large at three O. With semicore potentials, which we tried afterwards, its median miss was 18%. We found none at In or H, or in a film.", "series": "Quadrupole couplings: added H atoms in amorphous In–Zn oxide (In:Zn = 1:5)", "cell": {"name": "cell 1, site 148, from a later search", "atoms_with_no_defect": "In12 Zn60 O78", "side_Å": 12.31, "film's_density_g/cm³": 5.92}, "charge": "+1", "hydrogen_is": "a hydroxyl", "atoms_within_4_Å_of_the_defect_or_described_below,_by_their_numbers_in_this_cell,_xyz_in_Å": "H 150: 0.00 0.00 0.00; O 92: -0.34 0.78 -0.46; O 109: 0.52 -1.13 1.66; Zn 44: -1.31 -1.76 1.07; Zn 52: 1.31 0.54 2.12; Zn 22: 0.38 2.48 0.42; Zn 65: -0.08 0.92 -2.41; Zn 59: -2.37 1.16 -0.15; O 121: 1.59 -0.83 -2.00; O 122: -2.26 -0.11 1.46; Zn 57: -0.05 -2.16 -1.68; O 115: 2.23 1.64 0.60; Zn 14: 2.08 -1.99 0.76; In 5: 2.87 0.52 -1.07; O 119: 0.06 1.98 2.53; O 105: -1.82 -2.64 -0.58; O 146: -0.77 -0.77 -3.10; O 74: -1.56 3.05 0.21; O 148: 1.16 -3.26 -0.44; Zn 35: -1.74 0.98 2.99; O 88: 1.78 1.82 -2.79; O 137: 3.64 -1.01 0.15; O 136: -3.15 0.89 -2.04; Zn 62: -0.25 -1.66 3.51; O 80: -1.00 2.69 -2.71", "about_this_form": ["The film doesn't go back once this defect is undone, so its changes include a lasting rearrangement."], "nuclei": [{"nucleus": "²H of atom 150", "is": "a hydroxyl's H", "neighbours_(and_how_many_O_each_metal_has)": "nearest O at 0.969 and 2.07 Å; its O has Zn at 1.97 Å (5 O), Zn at 2.05 Å (5 O), Zn at 2.09 Å (5 O)", "C_Q_MHz": {"r²SCAN": 0.281, "LAK": 0.28, "HSE06": 0.282}, "η": {"r²SCAN": 0.03, "LAK": 0.03, "HSE06": 0.03}}, {"nucleus": "¹⁷O of atom 92", "is": "a hydroxyl's O", "neighbours_(and_how_many_O_each_metal_has)": "Zn at 1.97 Å (5 O), Zn at 2.05 Å (5 O), Zn at 2.09 Å (5 O); H at 0.969 Å", "from_the_defect_Å": 0.97, "in_the_perfect_film": "Zn at 1.92 Å (4 O), Zn at 1.99 Å (5 O), Zn at 2.09 Å (5 O), Zn at 2.12 Å (5 O)", "moved_from_there_Å": 0.25, "in_the_perfect_film_in_r²SCAN": {"C_Q_MHz": -1.69, "η": 0.74}, "C_Q_MHz": {"r²SCAN": -6.63, "LAK": -6.93, "HSE06": -6.69}, "η": {"r²SCAN": 0.11, "LAK": 0.11, "HSE06": 0.11}}, {"nucleus": "⁶⁷Zn of atom 62", "is": "the most changed metal within 4 Å", "neighbours": "O at 1.93, 1.94, 1.96 and 2.08 Å; nearest metal Zn at 2.67 Å", "from_the_defect_Å": 3.89, "in_the_perfect_film": "O at 1.94, 1.95, 1.96 and 1.98 Å; nearest metal Zn at 2.84 Å", "moved_from_there_Å": 0.17, "in_the_perfect_film_in_r²SCAN": {"C_Q_MHz": 11.6, "η": 0.39}, "C_Q_MHz": {"r²SCAN": 15.3, "LAK": 15.6, "HSE06": 15.6}, "η": {"r²SCAN": 0.31, "LAK": 0.3, "HSE06": 0.33}}], "other_atoms_within_4_Å": {"columns": "the atom (and its neighbours), its distance from the defect in Å, C_Q in MHz in the perfect film in r²SCAN, the same here in r²SCAN, LAK and HSE06, and η here in r²SCAN", "rows": ["O 109 (Zn4) 2.07 -1.38 2.72 2.59 2.81 0.20", "Zn 44 (4 O, was 5 O) 2.44 16.6 20.0 20.3 20.2 0.20", "Zn 52 (4 O) 2.55 26.6 26.7 27.3 27.4 0.04", "Zn 22 (5 O) 2.55 11.7 22.2 22.8 22.3 0.38", "Zn 65 (5 O, was 4 O) 2.58 18.7 -13.6 -14.0 -14.4 0.55", "Zn 59 (5 O) 2.64 14.7 15.6 15.9 15.7 0.46", "O 121 (InZn3) 2.68 4.01 4.30 4.12 4.46 0.44", "O 122 (Zn4) 2.69 1.50 -1.56 -1.49 -1.56 0.46", "Zn 57 (5 O, was 4 O) 2.73 -14.7 15.8 16.3 15.9 0.43", "O 115 (In2Zn2) 2.83 3.40 3.76 3.57 3.94 0.12", "Zn 14 (4 O) 2.97 -11.3 -13.3 -13.5 -13.9 0.59", "In 5 (5 O) 3.11 103 -118 -117 -126 0.22", "O 119 (Zn4) 3.21 1.54 2.44 2.27 2.54 0.96", "O 105 (InZn3) 3.26 -3.68 -2.94 -2.77 -3.11 0.73", "O 146 (Zn4) 3.29 -2.14 -2.33 -2.25 -2.41 0.62", "O 74 (InZn3) 3.43 2.69 2.08 2.02 2.16 0.89", "O 148 (Zn4) 3.49 -2.38 -0.91 -0.84 -0.94 0.75", "Zn 35 (4 O) 3.59 8.2 12.4 12.6 12.8 0.40", "O 88 (In3Zn) 3.78 2.57 -2.55 -2.43 -2.75 0.97", "O 137 (InZn2) 3.78 3.89 3.46 3.19 3.66 0.52", "O 136 (InZn3) 3.86 -2.33 -1.97 -1.89 -1.95 0.41", "O 80 (InZn3, was In2Zn3) 3.95 -1.70 2.45 2.38 2.49 0.44"]}, "run_times": ["r²SCAN ground state, with core levels and field gradients, in VASP, 2 runs (150 to 151 atoms): 452 to 479 s each on 16 vCPUs (AMD EPYC).", "LAK ground state, with core levels and field gradients, in VASP (151 atoms): 537 s on 16 vCPUs (AMD EPYC).", "HSE06 ground state, with core levels and field gradients, in VASP (151 atoms): 2,579 s on 16 vCPUs (Intel Xeon)."]}